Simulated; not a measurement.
{"formula": "MgAg4Ga2", "space_group": "Fddd", "property": "Bader charges", "method": {"name": "r²SCAN, with Bader's analysis of the density", "program": "our DFT code", "known_error": "In our tests on over 100 crystals, our DFT code's and VASP's mean charges of an element differed by 0.01 e in the median, and by about 0.3 e at most, in perchlorates, where our DFT code's match a calculation with all the electrons."}, "notes": ["A Bader charge is not an oxidation state: in a salt it's usually smaller, and in an alloy it also counts how the atoms share the space.", "Our own script averages the atoms' charges, and gives any maximum of the density on a bond between two like atoms of a non-metal or metalloid to those atoms.", "Electrons between the atoms, as in an electride, count as an atom's unless the density has a maximum there."], "values": {"mean_charges_e": {"Mg": 1.53, "Ag": -0.34, "Ga": -0.09}, "mean_basin_volumes_Å3": {"Mg": 7.1, "Ag": 20.6, "Ga": 18.0}}, "structure": {"origin_choice": 2, "cell": {"a": 5.4, "b": 10.438, "c": 17.829}, "sites": [["Mg", "8a", 0.125, 0.125, 0.125], ["Ag", "32h", 0.0007, 0.002, 0.2759], ["Ga", "16g", 0.125, 0.125, 0.4019]], "relaxed_in": "r²SCAN", "starting_structure": "a calculated one from the Alexandria database"}, "ground_state": {"method": "r²SCAN", "program": "our DFT code", "energy_above_hull_meV_per_atom": 54, "magnetic_order": "none"}, "run_times": {"this_property": ["Our DFT code, r²SCAN single point with Bader charges (14 atoms, 375 k-points): 25 s on 16 vCPUs (Intel Xeon)."]}}